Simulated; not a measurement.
{"formula": "Sr6FeN5", "space_group": "P6_3/mcm", "property": "band gap", "method": {"name": "HSE06, without phonons or spin–orbit coupling", "program": "dft", "known_error": "In our tests on 44 magnetic insulators of 3d metals, HSE06 missed the measured gap, mostly an edge of absorption, by 0.7 eV on average, and was usually too wide."}, "notes": ["HSE06 can open a false gap in a magnetic chalcogenide, pnictide or intermetallic compound of V, Cr, Fe, Co or Ni that is really a metal, or make a real gap far too wide: in one of our tests three times the measured one.", "The remaining notes are on the crystal's structure and ground state.", "r²SCAN can choose the wrong magnetic order, or give one to a crystal that really has none."], "caution": "The crystal's structure or ground state is in some doubt; see the notes after the results.", "values": {"band_gap_eV": 1.22, "gap_type": null, "least_direct_gap_eV": null}, "structure": {"cell": {"a": 6.606, "c": 13.06}, "sites": [["Sr", "12k", 0.3975, 0, 0.1221], ["Fe", "2a", 0, 0, 0.25], ["N", "4d", "1/3", "2/3", 0], ["N", "6g", 0.727, 0, 0.25]], "relaxed_in": "r²SCAN", "starting_structure": "a guess, made by putting other elements into another crystal's structure, and relaxing or resizing it with learned potentials"}, "ground_state": {"method": "r²SCAN", "program": "dft", "energy_above_hull_meV_per_atom": 19, "band_gap_eV": 0.36, "magnetic_order": "antiferromagnetic", "kind_of_order_is_decided_in_this_method": false}, "notes_on_the_results": {"notes": ["Whether the gap is direct is left open, since the calculated cell, of 48 atoms, is nearly 2 copies of a smaller one, whose bands it folds together.", "The remaining notes are on the crystal's structure and ground state.", "A distortion to a lower symmetry shifts atoms by up to 0.09 Å, which is averaged out in the structure that is given."]}, "run_times": {"this_property": ["HSE06 single point with band energies (48 atoms, 8 k-points, bands at 6 k-points, spin-polarised): 3.0 min on 32 vCPUs (AMD EPYC)."]}}